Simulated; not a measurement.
{"formula": "C14H18O3", "space_group": "P2_1", "property": "band gap", "method": {"name": "HSE06, without phonons or spin–orbit coupling, but for the values that name the coupling", "program": "dft", "known_error": "In our tests on crystals of molecules or rare-gas atoms, HSE06's gap was 2 to 4.6 eV narrower than our G₀W₀'s and 3.8 narrower than one measured band gap, though 0.3 above one edge of absorption."}, "notes": ["Coordinates of k are in the reciprocal axes of the conventional cell."], "structure": {"cell": {"a": 8.854, "b": 6.699, "c": 10.014, "beta": 103.36}, "sites": [["C", "2a", 0.0211, 0, 0.2804], ["C", "2a", 0.0216, 0.0053, 0.4206], ["C", "2a", 0.1172, 0.5114, 0.5348], ["C", "2a", 0.1219, 0.4982, 0.8131], ["C", "2a", 0.1687, 0.0051, 0.6521], ["C", "2a", 0.1685, 0.9897, 0.231], ["C", "2a", 0.1716, 0.1413, 0.1148], ["C", "2a", 0.1999, 0.7809, 0.183], ["C", "2a", 0.258, 0.509, 0.6324], ["C", "2a", 0.2606, 0.5027, 0.7719], ["C", "2a", 0.3208, 0.1261, 0.0649], ["C", "2a", 0.3438, 0.7618, 0.1278], ["C", "2a", 0.3404, 0.9159, 0.0135], ["C", "2a", 0.4049, 0.5424, 0.4619], ["H", "2a", 0.0736, 0.113, 0.028], ["H", "2a", 0.1149, 0.1394, 0.6818], ["H", "2a", 0.1143, 0.5193, 0.4264], ["H", "2a", 0.1115, 0.8728, 0.6811], ["H", "2a", 0.1248, 0.4922, 0.9219], ["H", "2a", 0.1558, 0.2911, 0.1526], ["H", "2a", 0.268, 0.0245, 0.3157], ["H", "2a", 0.2429, 0.8819, 0.9272], ["H", "2a", 0.2915, 0.0018, 0.703], ["H", "2a", 0.3173, 0.2326, -0.0185], ["H", "2a", 0.3516, 0.6087, 0.0923], ["H", "2a", 0.3459, 0.4222, 0.3958], ["H", "2a", 0.3509, 0.6852, 0.4257], ["H", "2a", 0.3709, 0.5034, 0.846], ["H", "2a", 0.4199, 0.1655, 0.1486], ["H", "2a", 0.4447, 0.7918, 0.2123], ["H", "2a", 0.4456, 0.9022, 0.9747], ["H", "2a", 0.4725, 1.0453, 0.5399], ["O", "2a", 0.1143, 0.6398, 0.1863], ["O", "2a", 0.1634, 0.0038, 0.5086], ["O", "2a", 0.4001, 0.5117, 0.6012]], "relaxed_in": "r²SCAN+rVV10", "starting_structure": "a measured one from the Crystallography Open Database"}, "values": {"band_gap_eV": 4.37, "gap_type": "direct", "valence_top_at": "zone-boundary point k = (0.5, 0, 0)", "conduction_bottom_at": "zone-boundary point k = (0.5, 0, 0)", "least_direct_gap_eV": 4.37, "band_gap_with_spin_orbit_eV": 4.37}, "ground_state": {"method": "r²SCAN+rVV10", "program": "dft", "energy_above_hull_meV_per_atom": 168, "band_gap_eV": 3.39, "magnetic_order": "none"}, "notes_on_the_results": {"notes": ["Spin–orbit coupling doesn't change the gap in r²SCAN on this structure, and so is taken not to change HSE06's."]}, "run_times": {"this_property": ["HSE06 single point with band energies (70 atoms, 12 k-points, bands at 6 k-points): 48 s on 16 vCPUs (Intel Xeon).", "r²SCAN single point, 2 runs (70 atoms): 14 s (72 k-points) and 22 s (18 k-points) on 16 vCPUs.", "r²SCAN single point with band energies, 3 runs (70 atoms, 18 k-points): from 23 s (bands at 18 k-points) to 37 s (bands at 68 k-points) on 16 vCPUs (Intel Xeon), summing to 90 s.", "r²SCAN+SOC single point with band energies (70 atoms, 18 k-points, with a search for the band edges over many further k-points): 3.9 min on 16 vCPUs (Intel Xeon).", "Together these used 1.8 vCPU-hours.", "Of these, the runs added for a study of the band edges with spin–orbit coupling (methods run: r²SCAN, r²SCAN+SOC) used 96 vCPU-minutes.", "A calculation may also rest on runs that weren't added for it."]}}